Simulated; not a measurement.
{"formula": "CoP3", "space_group": "Im-3", "property": "the elastic constants, and the bulk, shear and Young's moduli, in a hybrid", "method": {"name": "small strains in a hybrid, starting from the crystal as relaxed in B3LYP", "program": "dft", "run_in": "B3LYP", "as_run": ["The DFT code strained the relaxed crystal in B3LYP. Its stresses are corrected for a coarse k-mesh by runs of r²SCAN. r²SCAN has next to no gap there, so that correction is rough. With unscreened exchange a metal's shear constants may be further off."], "in_general": "The crystal is strained slightly along each independent direction, in the hybrid that relaxed it and its own magnetic order. Each cell's atoms are relaxed on a coarse k-mesh, and r²SCAN's change of stress on a fine one corrects for that, except in a magnetic or correlated insulator, or where a strain nearly closes r²SCAN's gap. The moduli are Hill's means at 0 K. The DFT code relaxes the crystal and each strained cell's atoms, and gives the stresses. Our own scripts combine them and fit the constants."}, "caution": "Some of these results are doubtful; see the notes after them.", "structure": {"cell": {"a": 7.793}, "sites": [["Co", "8c", 0.25, 0.25, 0.25], ["P", "24g", 0, 0.1435, 0.3495]], "relaxed_in": "B3LYP", "starting_structure": "a measured one from the Crystallography Open Database"}, "values": {"bulk_modulus_in_GPa": 133, "shear_modulus_in_GPa": 125, "Young's_modulus_in_GPa": 285}, "notes_on_the_results": {"notes": ["The DFT code strained the relaxed crystal in B3LYP. Its stresses are corrected for a coarse k-mesh by runs of r²SCAN. r²SCAN has next to no gap there, so that correction is rough. With unscreened exchange a metal's shear constants may be further off.", "Elastic constants in GPa (atoms relaxed under strains of about 2%): C₁₁ = 310, C₁₂ = 45.1, C₄₄ = 120.", "A polycrystal, by Hill's mean: bulk modulus 133 GPa, shear modulus 125 GPa, Young's modulus 285 GPa, Poisson's ratio 0.14.", "With 125 k-points on the coarse mesh in place of 64, the bulk and shear moduli are 133 and 125 GPa, and single strains' stiffnesses move by up to 1%.", "Held at the hybrid's lattice and not its own, and with its atoms relaxed, r²SCAN gives a bulk modulus of 130 GPa and a shear modulus of 122 GPa."], "on_the_method": {"caveats": ["With 125 k-points on the coarse mesh in place of 64, the bulk and shear moduli are 133 and 125 GPa, and single strains' stiffnesses move by up to 1%."]}}, "run_times": {"this_calculation": ["r²SCAN relaxation in a fixed cell for the elastic constants, 3 runs (16 atoms, 9×9×9 k-mesh): from 16 s to 1.9 min (both of those: 4 steps) on 16 vCPUs, summing to 3.6 min.", "B3LYP relaxation in a fixed cell for the elastic constants, 2 runs (16 atoms, 4×4×4 k-mesh): 3.0 min (3 steps) and 7.3 min (4 steps) on 16 vCPUs (AMD EPYC).", "r²SCAN single point for the elastic constants, 4 runs (16 atoms): from 10 s (4×4×4 k-mesh) to 12 s (5×5×5 k-mesh) on 4 vCPUs, summing to 43 s.", "r²SCAN single point for the elastic constants, 2 runs (16 atoms, 9×9×9 k-mesh): 28 to 31 s each on 16 vCPUs (Intel Xeon).", "B3LYP single point for the elastic constants, 2 runs (16 atoms, 5×5×5 k-mesh): 3.4 to 3.6 min each on 16 vCPUs.", "Together these used 5.9 vCPU-hours."]}}